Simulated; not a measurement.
{"formula": "Cs2Cd2O3", "space_group": "P2_1/c", "property": "spin–orbit splittings at the band edges", "method": {"name": "r²SCAN with spin–orbit coupling", "program": "dft", "known_error": "In our tests on 11 semiconductors with no atom heavier than tellurium, r²SCAN's split-off energies were typically 5% under the measured ones (in Carrier and Wei, arXiv:cond-mat/0403409), while its gaps are usually too narrow, and its spin splittings have had only one test against measurement (Sakano et al., arXiv:1205.3005)."}, "notes": ["The bands, and so the gap, were made self-consistent with spin–orbit coupling, with no atom moved.", "The crystal has an inversion, which with time reversal keeps every level twofold, so no band's spins are split.", "Coordinates of k are in the reciprocal axes of the conventional cell.", "The remaining notes are on the crystal's structure and ground state.", "The gap of an oxide of Zn, Cd, In or tetravalent Sn in r²SCAN is often half the real one."], "values": {"r²SCAN_gap_without_the_coupling_eV": 1.21, "r²SCAN_gap_with_the_coupling_eV": 1.2, "valence_top_at": "zone-boundary point k = (0.5, 0, 0)", "conduction_bottom_at": "Γ", "valence_spin_splitting_meV": 0, "valence_spin_splitting_coefficient_α_eV_Å": 0, "conduction_spin_splitting_meV": 0, "conduction_spin_splitting_coefficient_α_eV_Å": 0}, "structure": {"cell": {"a": 6.545, "b": 6.802, "c": 7.206, "beta": 115.4}, "sites": [["Cs", "4e", 0.1827, 0.1331, 0.419], ["Cd", "4e", 0.3366, 0.6166, 0.5779], ["O", "2a", 0, 0, 0], ["O", "4e", 0.4064, 0.6357, 0.2991]], "relaxed_in": "r²SCAN", "starting_structure": "a calculated one, made by putting other elements into a structure from the Materials Project or the Crystallography Open Database and relaxing it with the learned potential PET-OMat"}, "ground_state": {"method": "r²SCAN", "program": "dft", "energy_above_hull_meV_per_atom": 16, "magnetic_order": "none"}, "notes_on_the_results": {"notes": ["Without the coupling, neither edge is a threefold level that lies clear of the other bands, so no split-off energy is given."]}, "run_times": {"this_property": ["r²SCAN+SOC single point with band energies (14 atoms, 36 k-points, with a search for the band edges over many further k-points): 15 s on 16 vCPUs (AMD EPYC)."]}}